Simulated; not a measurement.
{"formula": "BaMn2P2", "space_group": "I4/mmm", "property": "the elastic constants, and the bulk, shear and Young's moduli", "method": {"name": "small strains, starting from the crystal as relaxed in PBE+U (U = 3.9 eV on Mn)", "program": "our DFT code", "run_in": "PBE+U", "as_run": ["Our DFT code strained the relaxed crystal, in PBE+U."], "in_general": "The cell is strained slightly along each independent direction, its atoms are relaxed, and the elastic constants are read from the stresses, in the ground state's own method and magnetic order. The moduli are Hill's means for a dense polycrystal at 0 K. They say how a perfect crystal gives at first, and nothing of when it yields or breaks. Our DFT code, VASP or ABINIT gives the forces and stresses, and our own scripts fit the constants to them. Outside our DFT code they also relax the atoms, and they correct VASP's stress for its cutoff."}, "notes": ["Our DFT code strained the relaxed crystal, in PBE+U."], "values": {"bulk_modulus_in_GPa": 48, "shear_modulus_in_GPa": 26, "Young's_modulus_in_GPa": 67}, "structure": {"cell": {"a": 4.163, "c": 13.289}, "sites": [["Ba", "2a", 0, 0, 0], ["Mn", "4d", 0, 0.5, 0.25], ["P", "4e", 0, 0, 0.36]], "relaxed_in": "PBE+U (U = 3.9 eV on Mn)", "starting_structure": "a measured one from the Crystallography Open Database"}, "notes_on_the_results": {"notes": ["Elastic constants in GPa (atoms relaxed under strains of about 1%, x along a and y in the plane of a and b): C₁₁ = 113, C₁₂ = 14.3, C₁₃ = 25.7, C₃₃ = 78.4, C₄₄ = 16.0, C₆₆ = 33.2.", "A polycrystal, by Hill's mean: bulk modulus 48.0 GPa, shear modulus 26.4 GPa, Young's modulus 66.9 GPa, Poisson's ratio 0.27."]}, "run_times": {"this_calculation": ["Our DFT code, PBE+U relaxation in a fixed cell for the elastic constants, 4 runs (5 atoms, 512 k-points, spin-polarised): from 9 s (3 steps) to 19 s (4 steps) on 16 vCPUs (AMD EPYC), summing to 52 s.", "Our DFT code, PBE+U relaxation in a fixed cell for the elastic constants (5 atoms, 512 k-points, spin-polarised, 1 step): 9 s on 4 vCPUs (AMD EPYC).", "Together these used 14 vCPU-minutes."]}}